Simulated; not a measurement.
{"formula": "Cu3Sn4O12", "space_group": "Im-3", "property": "shifts of the vibrations at Γ with pressure", "method": {"name": "harmonic modes at Γ, from force constants by displacements in r²SCAN, in cells with 2% less and more volume, with the shape and atoms relaxed, in the same magnetic order", "program": "The DFT code, with our own scripts for the modes and their slopes", "known_error": "In our only test on a metal, Sb, the slope was nearly twice the measured one, while in 14 insulators without moments, half of 62 measured slopes, all under 10 cm⁻¹ per GPa, were met within 0.4."}, "notes": ["A Grüneisen parameter is −d ln ν/d ln V, and a slope is that times the frequency over the bulk modulus, both at zero pressure and 0 K.", "A line whose frequency is imaginary or zero is given no shift.", "In our tests, two codes' Grüneisen parameters differed by up to 0.15 for lines above 170 cm⁻¹, and mostly by up to 0.4 for those from 90 to 150, and none under 90 was compared. For a line near 90 cm⁻¹ that pressure softens fast, they were −5.9 and −4.4.", "An imaginary frequency means that in r²SCAN the crystal would distort along that vibration.", "A negative frequency is an imaginary one.", "The k-points can move a metal's low modes far: in our tests a denser mesh raised one by half in one metal, and made a large imaginary one real in another.", "Wavevectors q are in the reciprocal axes of the conventional cell.", "The values leave out spin–orbit coupling.", "The remaining notes are on the crystal's structure and ground state.", "Without a U, r²SCAN can turn an insulating oxide or halide with moments into a metal.", "r²SCAN can give a metal moments that are too large, or that the real one lacks, and can choose the wrong order."], "caution": "Some of these results are doubtful; see the notes after them.", "structure": {"cell": {"a": 7.586}, "sites": [["Cu", "6b", 0, 0.5, 0.5], ["Sn", "8c", 0.25, 0.25, 0.25], ["O", "24g", 0, 0.1726, 0.3235]], "relaxed_in": "r²SCAN", "starting_structure": "a calculated one from the Materials Project"}, "values": {"highest_mode_slope_cm-1_per_GPa": null, "highest_mode_gruneisen_parameter": null, "least_gruneisen_parameter_of_modes_from_50_cm-1": null, "modes": [{"frequency_cm-1": -72, "symmetry": "Eg", "allowed_in": "Raman", "gruneisen_parameter": null, "slope_cm-1_per_GPa": null, "kinetic_energy_and_motion": "O 100%; stretches Cu–O"}, {"frequency_cm-1": 93, "symmetry": "Au", "allowed_in": "neither Raman nor infrared", "gruneisen_parameter": null, "slope_cm-1_per_GPa": null, "kinetic_energy_and_motion": "Sn 93%"}, {"frequency_cm-1": 141, "symmetry": "Tu", "allowed_in": "infrared", "gruneisen_parameter": null, "slope_cm-1_per_GPa": null, "kinetic_energy_and_motion": "Cu 49%, Sn 28%, O 23%"}, {"frequency_cm-1": 141, "symmetry": "Eu", "allowed_in": "neither Raman nor infrared", "gruneisen_parameter": null, "slope_cm-1_per_GPa": null, "kinetic_energy_and_motion": "Sn 93%"}, {"frequency_cm-1": 152, "symmetry": "Tu", "allowed_in": "infrared", "gruneisen_parameter": null, "slope_cm-1_per_GPa": null, "kinetic_energy_and_motion": "Cu 45%, Sn 39%, O 15%"}, {"frequency_cm-1": 163, "symmetry": "Tg", "allowed_in": "Raman", "gruneisen_parameter": null, "slope_cm-1_per_GPa": null, "kinetic_energy_and_motion": "O 100%"}, {"frequency_cm-1": 214, "symmetry": "Tu", "allowed_in": "infrared", "gruneisen_parameter": null, "slope_cm-1_per_GPa": null, "kinetic_energy_and_motion": "Cu 63%, Sn 32%"}, {"frequency_cm-1": 246, "symmetry": "Tu", "allowed_in": "infrared", "gruneisen_parameter": null, "slope_cm-1_per_GPa": null, "kinetic_energy_and_motion": "Sn 59%, O 35%"}, {"frequency_cm-1": 271, "symmetry": "Tu", "allowed_in": "infrared", "gruneisen_parameter": null, "slope_cm-1_per_GPa": null, "kinetic_energy_and_motion": "O 55%, Sn 40%"}, {"frequency_cm-1": 340, "symmetry": "Tu", "allowed_in": "infrared", "gruneisen_parameter": null, "slope_cm-1_per_GPa": null, "kinetic_energy_and_motion": "Cu 39%, O 37%, Sn 24%"}, {"frequency_cm-1": 359, "symmetry": "Tu", "allowed_in": "infrared", "gruneisen_parameter": null, "slope_cm-1_per_GPa": null, "kinetic_energy_and_motion": "O 52%, Cu 34%"}, {"frequency_cm-1": 361, "symmetry": "Eg", "allowed_in": "Raman", "gruneisen_parameter": null, "slope_cm-1_per_GPa": null, "kinetic_energy_and_motion": "O 100%"}, {"frequency_cm-1": 390, "symmetry": "Ag", "allowed_in": "Raman", "gruneisen_parameter": null, "slope_cm-1_per_GPa": null, "kinetic_energy_and_motion": "O 100%"}, {"frequency_cm-1": 489, "symmetry": "Tg", "allowed_in": "Raman", "gruneisen_parameter": null, "slope_cm-1_per_GPa": null, "kinetic_energy_and_motion": "O 100%"}, {"frequency_cm-1": 520, "symmetry": "Tg", "allowed_in": "Raman", "gruneisen_parameter": null, "slope_cm-1_per_GPa": null, "kinetic_energy_and_motion": "O 100%"}, {"frequency_cm-1": 553, "symmetry": "Tu", "allowed_in": "infrared", "gruneisen_parameter": null, "slope_cm-1_per_GPa": null, "kinetic_energy_and_motion": "O 80%, Cu 16%; stretches Cu–O"}, {"frequency_cm-1": 572, "symmetry": "Ag", "allowed_in": "Raman", "gruneisen_parameter": null, "slope_cm-1_per_GPa": null, "kinetic_energy_and_motion": "O 100%; stretches Cu–O"}, {"frequency_cm-1": 575, "symmetry": "Au", "allowed_in": "neither Raman nor infrared", "gruneisen_parameter": null, "slope_cm-1_per_GPa": null, "kinetic_energy_and_motion": "O 93%"}, {"frequency_cm-1": 599, "symmetry": "Tu", "allowed_in": "infrared", "gruneisen_parameter": null, "slope_cm-1_per_GPa": null, "kinetic_energy_and_motion": "O 83%, Cu 16%; stretches Cu–O"}, {"frequency_cm-1": 629, "symmetry": "Eu", "allowed_in": "neither Raman nor infrared", "gruneisen_parameter": null, "slope_cm-1_per_GPa": null, "kinetic_energy_and_motion": "O 93%"}, {"frequency_cm-1": 656, "symmetry": "Tu", "allowed_in": "infrared", "gruneisen_parameter": null, "slope_cm-1_per_GPa": null, "kinetic_energy_and_motion": "O 93%"}, {"frequency_cm-1": 668, "symmetry": "Tg", "allowed_in": "Raman", "gruneisen_parameter": null, "slope_cm-1_per_GPa": null, "kinetic_energy_and_motion": "O 100%"}], "bulk_modulus_GPa": 204}, "ground_state": {"method": "r²SCAN", "program": "dft", "energy_above_hull_meV_per_atom": 69, "magnetic_order": "ferromagnetic", "kind_of_order_is_decided_in_this_method": false}, "notes_on_the_results": {"notes": ["In frozen waves, with the same functional and other k-points, the mode nearest to the one at 72i cm⁻¹ lies at 93, so that frequency is doubtful.", "If it's really a metal, free electrons largely hide the infrared lines.", "No shift counts as a value, since the structure is unstable as calculated.", "Its harmonic spectrum, by frozen waves, has a mode of 80i cm⁻¹ at q = (1/3, 1/3, 0), so the crystal may distort at 0 K, and all of this is for the undistorted structure. r²SCAN can invent an imaginary mode in a magnetic metal: in our test it gave a stable ferromagnet (hcp Co) a large one, in two programs.", "The remaining notes are on the crystal's structure and ground state.", "The magnetic order is undecided, since the lowest states are too close to rank with confidence."]}, "run_times": {"this_property": ["r²SCAN relaxation in a fixed cell, 3 runs (19 atoms, 8×8×8 k-mesh, spin-polarised): from 15 s (1 step) to 27 s (3 steps) on 16 vCPUs (AMD EPYC), summing to 63 s.", "r²SCAN finite-difference Γ-point phonons with their ground state, 3 runs (19 atoms, 8×8×8 k-mesh, spin-polarised): 20 to 26 min each on 16 vCPUs (Intel Xeon), summing to 67 min.", "Together these used 18 vCPU-hours."]}}